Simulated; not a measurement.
{"formula": "Ba2TiVS6", "space_group": "P-3m1", "property": "phonon spectrum", "method": {"name": "harmonic phonons by finite displacements in r²SCAN", "program": "Our DFT code for the forces and phonopy 4.13 for the interpolation, with our own scripts for the force constants and sums", "known_error": "In our tests of r²SCAN, 11 of 136 crystals with a measured structure had an imaginary mode, and in 7 crystals whose lowest mode was at 20i to 73i cm⁻¹, VASP's lay within 9 cm⁻¹ of it."}, "notes": ["The force constants are from frozen waves at 6 distinct wavevectors, on a superlattice that is at least 11 Å across.", "Its magnetic state has less symmetry than its space group, as has any distortion that comes with it, which can split modes, and where it makes two kinds of one named point, the softer is listed.", "The zone's boundary is listed only where a wave doubles the cell.", "The dispersion's lines are in the reciprocal axes of the conventional cell, and run from Γ up to the wave that doubles the primitive cell. A point with * is interpolated, which is least sure for the lowest branches, and can make a real mode imaginary. The moments make some equivalent directions unlike. Each line is only one of those, and its indices don't say which. Without the LO–TO splitting, its longitudinal modes may be too low at ζ = 0, and any interpolated point is less sure.", "A negative frequency is an imaginary one.", "The remaining notes are on the crystal's structure and ground state.", "r²SCAN can choose the wrong magnetic order, or give one to a crystal that really has none."], "caution": "Some of these results are doubtful; see the notes after them.", "structure": {"cell": {"a": 6.783, "c": 5.685}, "sites": [["Ba", "2d", "1/3", "2/3", 0.2565], ["Ti", "1a", 0, 0, 0], ["V", "1b", 0, 0, 0.5], ["S", "6i", 0.1647, 0.8353, 0.7437]], "relaxed_in": "r²SCAN", "starting_structure": "a calculated one from the Materials Project"}, "values": {"has_imaginary_modes": true, "most_imaginary_frequency_cm-1": -156, "most_imaginary_at": "Γ", "highest_frequency_cm-1": 395, "optical_frequencies_at_gamma_cm-1": [-156, -154, -29, 47, 54, 58, 65, 66, 80, 80, 84, 174, 174, 186, 190, 194, 194, 228, 228, 265, 283, 284, 308, 333, 335, 370, 372], "frequencies_at_zone_boundary_cm-1": {"M": [-152, -137, -14, 48, 49, 51, 51, 55, 63, 71, 87, 97, 113, 126, 179, 182, 185, 194, 198, 210, 228, 235, 253, 277, 304, 311, 327, 341, 354, 395], "L": [-70, -42, 42, 42, 50, 60, 62, 73, 74, 82, 95, 114, 119, 122, 136, 139, 156, 180, 230, 233, 239, 248, 256, 285, 292, 296, 320, 321, 336, 338], "A": [-55, -49, -27, 28, 35, 37, 49, 50, 52, 61, 66, 67, 89, 89, 138, 139, 144, 189, 227, 228, 235, 236, 286, 287, 287, 292, 292, 315, 353, 361]}, "dispersion_cm-1": {"(ζ, 0, 0)": {"ζ = 0": [-156, -154, -29, 0, 0, 0, 47, 54, 58, 65, 66, 80, 80, 84, 174, 175, 186, 190, 194, 195, 228, 228, 265, 283, 284, 308, 333, 335, 370, 372], "ζ = 1/4*": [-153, -147, -5, 30, 50, 56, 58, 59, 65, 66, 68, 77, 94, 100, 175, 186, 187, 190, 192, 200, 228, 231, 258, 281, 293, 306, 338, 341, 356, 384], "ζ = 1/2": [-151, -139, -17, 44, 48, 49, 51, 55, 61, 72, 88, 97, 113, 127, 179, 182, 187, 193, 198, 210, 228, 235, 252, 278, 304, 312, 327, 342, 354, 394]}, "(ζ, ζ, 0)": {"ζ = 0": [-156, -154, -29, 0, 0, 0, 47, 54, 58, 65, 66, 80, 80, 84, 174, 175, 186, 190, 194, 195, 228, 228, 265, 283, 284, 308, 333, 335, 370, 372], "ζ = 1/3*": [-144, -142, -21, 35, 51, 51, 57, 63, 63, 86, 102, 102, 105, 126, 179, 180, 188, 189, 207, 207, 232, 232, 251, 289, 289, 304, 323, 351, 377, 378], "ζ = 1/2": [-151, -139, -17, 44, 48, 49, 51, 55, 61, 72, 88, 97, 113, 127, 179, 182, 187, 193, 198, 210, 228, 235, 252, 278, 304, 312, 327, 342, 354, 394]}, "(0, 0, ζ)": {"ζ = 0": [-156, -154, -29, 0, 0, 0, 47, 54, 58, 65, 66, 80, 80, 84, 174, 175, 186, 190, 194, 195, 228, 228, 265, 283, 284, 308, 333, 335, 370, 372], "ζ = 1/4*": [-134, -131, -29, 15, 17, 41, 51, 55, 63, 63, 76, 77, 95, 138, 138, 165, 168, 190, 216, 218, 230, 234, 234, 284, 285, 313, 315, 323, 364, 368], "ζ = 1/2": [-55, -49, -27, 28, 35, 37, 49, 50, 52, 61, 66, 67, 89, 89, 138, 139, 144, 189, 227, 228, 235, 236, 286, 287, 287, 292, 292, 315, 353, 361]}}, "density_of_states": {"bin_width_cm-1": 20, "percent_of_modes": [0, 3, 13, 8, 7, 5, 3, 4, 5, 4, 4, 8, 4, 1, 6, 5, 5, 4, 2, 1], "percent_imaginary": 7.0}, "mean_frequency_cm-1": null, "zero_point_energy_meV_per_atom": null, "vibrational_entropy_J_per_K_mol_atoms": null, "isochoric_heat_capacity_J_per_K_mol_atoms": null}, "ground_state": {"method": "r²SCAN", "program": "our DFT code", "energy_above_hull_meV_per_atom": 28, "magnetic_order": "antiferromagnetic", "kind_of_order_is_decided_in_this_method": false}, "notes_on_the_results": {"notes": ["With so small a gap the electrons are smeared by 0.15 eV, as a metal's are, which can put some of them across it.", "The band gap in r²SCAN is too small for Born charges, so the LO–TO splitting is left out near Γ, and the top of each band of modes may be too low. So may the highest frequency, and any gap between the bands may be too wide or not be real.", "There are imaginary modes at 6 of the 6 wavevectors that were calculated. The lowest calculated mode is 156i cm⁻¹ at Γ. It has 57% of its kinetic energy on V and 42% on Ti, and moves the atoms mostly perpendicular to c. V moves furthest. So the crystal would distort at 0 K, unless zero-point motion prevents it. Heat can make such a structure stable, which harmonic phonons can't show.", "The sums over the modes don't count as values, since they need every mode to be real. With every imaginary mode, which is 7.0% of all, taken as a real one of the same size, the sums over the zone give a mean frequency of 172 cm⁻¹, a zero-point energy of 32.0 meV per atom, and at 298 K an entropy of 36.1 and a heat capacity of 23.2 J/(K·mol of atoms).", "The forces are those of its calculated antiferromagnetic order at 0 K.", "The remaining notes are on the crystal's structure and ground state.", "The magnetic order is undecided, since the states that were compared may fill their orbitals differently.", "Calculated moments can open a gap as narrow as this crystal's in one that is really a metal, as r²SCAN's do in TaSe₂, though a real gap may also be wider."]}, "run_times": {"this_property": ["Our DFT code, r²SCAN single point, 86 runs (spin-polarised): from 50 s (20 atoms, 128 k-points) to 3.1 min (40 atoms, 64 k-points) on 16 vCPUs (AMD EPYC), summing to 2.7 h.", "phonopy, phonon spectrum and thermal properties from given force constants (10 atoms): 3 s on 4 vCPUs (AMD EPYC).", "phonopy, phonon density of states from given force constants (10 atoms): 2 s on 4 vCPUs (AMD EPYC).", "phonopy, phonon dispersion from given force constants (10 atoms): 1 s on 4 vCPUs (AMD EPYC).", "Together these used 43 vCPU-hours."]}}